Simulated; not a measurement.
{"formula": "Hf5Mn4Ag", "space_group": "P4/mmm", "property": "magnetic ground state among collinear orders", "method": {"name": "r²SCAN", "program": "dft", "known_error": "On metals of V to Ni other than oxides and halides in our tests, it told rightly whether a magnet has a net moment or is an antiferromagnet in 82 of 96, made strong magnets' net moments 14% too large on average, and gave moments to 13 of 22 that have no magnetic order. Its competing phases and elements may have used any of our builds. Put on one zero, their energies agreed within 0.13 meV per atom in nine of ten, but about one magnetic run in fifty ended in another state."}, "notes": ["The moments are spins alone, and a site's is that within a sphere whose radius is about 0.4 of its atom's shortest bond.", "A label such as Hf1 counts that element's sites, in the structure's order.", "The values with spin–orbit coupling rest on a further run, with no atom moved and the spins started along c. All the others leave it out.", "Moments that are too large can reverse the polarisation's sign, as they do in iron.", "In our tests r²SCAN made most magnetic metals' net moments too large, a few by over half. A weak moment can be several times too large, and even a large one may not be real.", "r²SCAN's large moments on Mn made several metals' volumes over 5% too large in our tests."], "caution": "Some of these results are doubtful; see the notes after them.", "values": {"magnetic_order": "ferromagnetic", "kind_of_order_is_decided_in_this_method": false, "net_moment_μB_per_formula_unit": 5.01, "magnetisation_T": 0.34, "site_moments_μB": {"Hf1": -0.46, "Hf2": -0.25, "Hf3": -0.05, "Mn1": 3.42, "Mn2": 0.11}, "spin_polarisation_at_fermi_level_percent": -33, "with_spin_orbit": {"sizes_of_spin_moments_μB": {"Hf": {"from": 0.05, "to": 0.45}, "Mn": {"from": 0.14, "to": 3.45}}, "net_spin_moment_μB_per_formula_unit": 5.21}, "without_it_on_the_same_k_points": {"sizes_of_spin_moments_μB": {"Hf": {"from": 0.05, "to": 0.45}, "Mn": {"from": 0.12, "to": 3.44}}, "net_spin_moment_μB_per_formula_unit": 5.16}, "list_of_orders": [{"order": "spins opposed in none of the Mn1–Mn1 pairs at 3.17 Å, none at 3.67 Å and all at 13.68 Å", "energy_meV_per_magnetic_atom": -0.7}, {"order": "parallel spins", "energy_meV_per_magnetic_atom": 0}, {"order": "spins opposed in none of the Mn1–Mn1 pairs at 3.17 Å, all at 3.67 Å and all at 13.68 Å", "energy_meV_per_magnetic_atom": 39}, {"order": "spins opposed in none of the Mn1–Mn1 pairs at 3.17 Å, all at 3.67 Å and none at 13.68 Å", "energy_meV_per_magnetic_atom": 44}, {"order": "spins opposed in all of the Mn1–Mn1 pairs at 3.17 Å, none at 3.67 Å and all at 13.68 Å", "energy_meV_per_magnetic_atom": 228}]}, "structure": {"cell": {"a": 3.163, "c": 17.386}, "sites": [["Hf", "1a", 0, 0, 0], ["Hf", "2g", 0, 0, 0.2083], ["Hf", "2g", 0, 0, 0.3837], ["Mn", "2h", 0.5, 0.5, 0.1058], ["Mn", "2h", 0.5, 0.5, 0.2992], ["Ag", "1d", 0.5, 0.5, 0.5]], "relaxed_in": "r²SCAN", "starting_structure": "a calculated one from the Alexandria database"}, "ground_state": {"method": "r²SCAN", "program": "dft", "energy_above_hull_meV_per_atom": 126}, "notes_on_the_results": {"notes": ["By their coarse meshes of k-points, the list's energies can be several meV off.", "The polarisation is averaged over about 0.1 eV, and is negative since it favours the minority spin.", "The magnetic order is undecided, since the lowest states are too close to rank with confidence. One of them has opposed spins and no net moment, and the values are for another. The opposed moments on Hf are too small to count in the order's name, and over 0.5 μB they would make it ferrimagnetic.", "This is the lowest state found from 31 collinear starts. The list's distances and energies, per magnetic atom, are from rougher runs with fewer k-points, on the structure relaxed from parallel spins. With the full k-points, and relaxed only where that promised a gain, the best other state lies 1.9 meV per magnetic atom higher. The list leaves out further states, from +70 up. The atoms that count as magnetic here are half of the Mn."]}}